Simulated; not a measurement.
{"reaction": "[Cu(CH₂N₅)₂(H₂O)₃] ⇌ [Cu(CH₂N₅)₂(OH)(H₂O)₂]⁻ + H⁺", "what": "Loss of a proton from Cu(II) with 2 × 5-aminotetrazolate, at a net charge of 0", "ligand": {"name": "5-aminotetrazolate", "as_a_neutral_molecule": "CH₃N₅", "SMILES_without_its_movable_protons,_and_with_its_donors_numbered": "Nc1[n-:1][n:2][n:3][n:4]1"}, "about": "An equilibrium in water at 25 °C and infinite dilution, of the sort that decides what wet etches, cleans and polishes dissolve and keep in solution. A complex here has one central atom, and is given in its lowest form found, with whatever number of bound waters that has. Ions and ligands are crossed to fill series, so many of these species would really precipitate, polymerise or react further, or form too slowly to be seen, and none of that is considered.", "series": ["Loss of a proton from M(II) with 2 × 5-aminotetrazolate, at a net charge of 0", "Loss of a proton from Cu(II) with 2 × L, at a net charge of 0", "Loss of a proton from Cu(II) with n × 5-aminotetrazolate, at a net charge of +2 − n", "Loss of a proton from Cu(II) with 2 × 5-aminotetrazolate, at a net charge of q"], "method": {"solvent": "There are two models of the water, both inside a continuum. The fuller one gives each solute 12 explicit outer waters, beyond any that are bound to its centre. The other has no outer waters. The continuum has no hydrogen bonds, and hydrates small or highly charged ions too weakly, so without outer waters a reaction that neutralises charge is often too favourable by many powers of ten.", "structures": "The learned potential OrbMol-v2, with a cheap continuum and corrections from DFT, searched the number of bound waters, the donors, the protons' places, the shape and the conformation. The lowest forms were then relaxed in B3LYP-D4 by PySCF, in C-PCM water with SMD's radii, with def2-SVP on H to F, def2-TZVP on heavier atoms (less the main groups' f functions), and diffuse functions on N, chalcogens and halogens. They were ranked by their free energy in ωB97M-V, the main method, less 8 kJ/mol for each bound water, which is our estimate of its gain from outer waters. The lowest was given outer waters, as were any close second and any likely form with one or two more bound waters, which may last only among outer ones. The lowest of those was then taken, by that method and the potential's vibrations, or by DFT's own where those were in doubt. It's used in every method. The model with no outer waters uses the form from which that cluster was begun, which needn't be its own lowest. Except under its clusters, a species is described below as it is with no outer waters.", "outer_waters": "The learned potential searched about 250 arrangements of the outer waters on that form, and B3LYP-D4 relaxed the whole of the likeliest cluster in which the solute keeps its protons and ligands. Its vibrations are from one-sided differences of DFT's forces, less the potential's estimate of their anharmonic error. A solute X has the chemical potential of X(H₂O)₁₂, less that of (H₂O)₁₂ at a twelfth of the liquid's concentration. One minimum so stands for the liquid's many arrangements. Bound waters may come off as it relaxes, which leaves more than 12 outer ones, and those further ones are subtracted at water's own chemical potential. The solute's conformation isn't searched again among the waters, so it may keep an inner hydrogen bond that they would really open. A free ligand, or an ion with only water's ligands, usually has the mean of two or three independent searches. Any CCSD(T) value with outer waters is ωB97M-V's, plus what CCSD(T) changes in the reaction without them, in which each proton is for this counted as H₃O⁺ less H₂O. There is none if a species has another form among the waters.", "free_energies": "All methods share the terms for nuclear motion: a rigid rotor with B3LYP-D4's unscaled harmonic vibrations, from differences of its forces, with Grimme's free-rotor entropy for modes under about 100 cm⁻¹. Small imaginary wavenumbers, which waters' nearly free turns often give, count as real. The terms include the spin's multiplicity and the symmetry number, which for a complex and its clusters is that of its donors on the nearest ideal polyhedron, halved if it's chiral and its ligand isn't. A linear complex has the whole molecule's, if that is larger. Other forms, conformers and orbital degeneracy aren't counted. Solutes are at 1 mol/L, and water is the pure liquid.", "stand_ins": "So it searched again, with a closed-shell element standing in for the centre, for the forms and outer waters of [Cu(CH₂N₅)₂(OH)(H₂O)₂]⁻. DFT relaxed both results with the real element, and the second was taken if it was clearly lower or a new form.", "energies": "Final energies are single points by PySCF, in the def2-TZVPD basis with density fitting, in SMD's continuum of water at 25 °C, with SMD18's radii for Br and I and at least 2 Å for each metal. Elements past Kr have def2's scalar-relativistic core potentials, and there is no other relativity, no spin–orbit coupling and no counterpoise correction. The second continuum is C-PCM, with 1.2 times the van der Waals radii (1.32 Å for H, and at least 2.4 Å for metals) and no surface tensions. The values in a vacuum are on the same structures. There most ions with two or more negative charges don't bind their last electrons, which only the basis holds in. Open shells are unrestricted. Several fillings of the centre's open shell were tried where its levels lie close.", "water": "With outer waters, a water molecule's chemical potential is the step from (H₂O)₁₂ to (H₂O)₁₃, by the means of about 16 searches of each. Without them, it's that of one molecule in the continuum, at 55.34 mol/L.", "protons": "With outer waters, the proton's chemical potential is calculated, as the step from (H₂O)₁₂ to H⁺(H₂O)₁₂. Without them it isn't calculated: its hydration free energy is −1112.5 kJ/mol, which Tissandier and colleagues derived from measurements (as given by Kelly, Cramer and Truhlar, J. Phys. Chem. B 111, 408).", "properties": "Charges, spins and Wiberg's bond orders are of ωB97M-V's orbitals in SMD, in intrinsic atomic orbitals that are built on the free atoms' Hartree–Fock orbitals. The frontier levels are that calculation's too, where the lowest empty one is often a diffuse state, and the dipole is about the centre of mass.", "tests": "Of 464 species that were searched again with twice the starts, 13 came out over 14 kJ/mol lower with outer waters, which is 2.5 powers of ten in a constant, and 13 as much higher. The largest fall was 25 kJ/mol. Of 925 searches of outer waters on ions that had several, 1 ended over 25 kJ/mol above their middle one, or the lower of two. Such a stray is left out, but wouldn't be noticed in a complex with a ligand, which nearly always has only one. In 189 reactions with no outer waters, ωB97M-V/def2-QZVPPD was 2.9 kJ/mol from the main method on average (4.2% of their free energies' mean size). In 189 reactions with no outer waters, ωB97M-V by Psi4 was 0.9 kJ/mol from the main method on average (1.3% of their free energies' mean size).", "runs": "The runs below include those on rival forms, whose warnings needn't apply to the forms that are used."}, "results": [{"model": "with 12 outer waters", "equation": "[Cu(CH₂N₅)₂(H₂O)₃] ⇌ [Cu(CH₂N₅)₂(OH)(H₂O)₂]⁻ + H⁺", "known_error": "Against 183 pKa values of complexes and oxoacids that were measured, or follow from measured constants, ωB97M-V's values with 12 outer waters were 1.6 powers of ten off on average (26% of their mean size), with a mean error of −0.3. The other methods' average misses were: PBE0-D3(BJ) 2.2, r²SCAN-D4 2.6, CCSD(T) 2.1 (on 81). Between like-charged cases that differ only in the ion or the ligand, the 1548 changes were off by 55% of their measured mean size, and 90% of the 1221 of a power of ten or more had the right sign. Within one oxidation state, the 563 changes were off by 80% of their measured mean size, and 85% of the 362 of a power of ten or more had the right sign. The check of ωB97M-V, whose marks were 2 powers of ten, 50% and 85%, was missed. For the 50 with this case's charges, the mean error was −1.0, with a standard deviation of 2.2. For the 11 with this ion, the mean error was −1.4, with a standard deviation of 2.6. Too few have this ligand to give an error for those.", "scatter": "Independent searches of one solute's outer waters scatter by about 6 kJ/mol, which here is a standard deviation of about 1.4 in the value.", "pKa": {"ωB97M-V": 6.9, "PBE0-D3(BJ)": 5.3, "r²SCAN-D4": 4.7}, "agreement": "The 3 methods agree in sign, and span 2.2, or 32% of ωB97M-V's value. They share the structures and the model of the water, whose errors aren't in that spread."}, {"model": "with no outer waters", "equation": "[Cu(CH₂N₅)₂(H₂O)₃] ⇌ [Cu(CH₂N₅)₂(OH)(H₂O)₂]⁻ + H⁺", "known_error": "Against 184 pKa values of complexes and oxoacids that were measured, or follow from measured constants, ωB97M-V's values with no outer waters were 3.7 powers of ten off on average (61% of their mean size), with a mean error of −1.6. The other methods' average misses were: PBE0-D3(BJ) 3.7, r²SCAN-D4 3.6, LC-ωPBE-D3(BJ) 3.8, CCSD(T) 4.3 (on 98). Between like-charged cases that differ only in the ion or the ligand, the 1583 changes were off by 91% of their measured mean size, and 87% of the 1256 of a power of ten or more had the right sign. Within one oxidation state, the 564 changes were off by 118% of their measured mean size, and 85% of the 363 of a power of ten or more had the right sign. The check of ωB97M-V, whose marks were 2 powers of ten, 50% and 85%, was missed. For the 51 with this case's charges, the mean error was −1.4, with a standard deviation of 3.9. For the 11 with this ion, the mean error was −0.8, with a standard deviation of 3.1. Too few have this ligand to give an error for those.", "pKa": {"ωB97M-V": 7.3, "PBE0-D3(BJ)": 9.1, "r²SCAN-D4": 6.8, "LC-ωPBE-D3(BJ)": 9.5}, "agreement": "The 4 methods agree in sign, and span 2.7, or 37% of ωB97M-V's value. They share the structures and the model of the water, whose errors aren't in that spread.", "in_another_continuum": {"ωB97M-V in C-PCM": 6.3}}], "free_energy's_parts_kJ_per_mol": {"ωB97M-V energy in a vacuum": 1288.5, "ωB97M-V SMD solvation": -75.8, "the protons' cited hydration": -1112.5, "B3LYP-D4 nuclear motion, with spin and symmetry": -58.6, "total with no outer waters": 41.5, "ωB97M-V change to the model with outer waters": -2.0, "total with 12 outer waters": 39.6}, "species": [{"species": "[Cu(CH₂N₅)₂(H₂O)₃]", "spin": "doublet", "spins_tried": ["doublet"], "ωB97M-V_⟨S²⟩": 0.752, "coordination_number": 5, "shape": "square pyramidal", "opposite_each_other": ["H₂O and H₂O", "ring N (like atom 1) of CH₂N₅ and ring N (like atom 1) of CH₂N₅"], "bonds_to_the_centre": [{"donor": "ring N (like atom 1) of CH₂N₅", "B3LYP-D4_lengths_Å": [1.955, 1.959], "ωB97M-V_bond_orders": [0.27, 0.26]}, {"donor": "H₂O", "B3LYP-D4_lengths_Å": [2.062, 2.085, 2.281], "ωB97M-V_bond_orders": [0.16, 0.16, 0.07]}], "ωB97M-V_charges_e": {"Cu": 1.39, "CH₂N₅, on average": -0.75, "H₂O, on average": 0.04}, "ωB97M-V_spin_on_the_centre": 0.74, "most_positive_proton": {"on": "O", "ωB97M-V_charge_e": 0.424, "B3LYP-D4_bond_length_Å": 0.971}, "ωB97M-V_levels_eV": {"highest filled": -9.235, "lowest empty": -0.689}, "ωB97M-V_dipole_D": 14.81, "ωB97M-V_SMD_solvation_energy_kJ_per_mol": -204.0, "B3LYP-D4_zero_point_energy_kJ_per_mol": 479.5, "symmetry_number": 2, "searched": {"relaxations by the learned potential": 616, "constitutions ranked by DFT": 64, "forms that DFT began to relax": 15}, "other_forms": [{"form": "[Cu(CH₂N₅)₂(H₂O)₄]", "spin": "doublet", "shape": "octahedral", "donors": {"ring N (like atom 1) of CH₂N₅": 2, "H₂O": 4}, "free_energy_above_it_with_no_outer_waters_kJ_per_mol": {"ωB97M-V": 9.4, "PBE0-D3(BJ)": 9.0, "r²SCAN-D4": 7.3, "LC-ωPBE-D3(BJ)": 13.7}}, {"form": "[Cu(CH₂N₅)₂(H₂O)₂]", "spin": "doublet", "shape": "square planar", "donors": {"ring N (like atom 1) of CH₂N₅": 2, "H₂O": 2}, "free_energy_above_it_with_no_outer_waters_kJ_per_mol": {"ωB97M-V": 9.0, "PBE0-D3(BJ)": 5.2, "r²SCAN-D4": 9.2, "LC-ωPBE-D3(BJ)": 4.5}}], "B3LYP-D4_harmonic_wavenumbers_cm⁻¹": "38 42 56 66 81 104 108 119 146 168 175 185 200 207 214 227 295 309 322 323 336 339 344 354 392 454 464 485 552 591 694 702 724 726 734 743 751 753 798 821 867 1047 1049 1123 1130 1146 1149 1165 1169 1187 1190 1322 1323 1482 1486 1522 1544 1552 1575 1594 1610 1617 3447 3505 3512 3538 3600 3603 3637 3727 3760 3837", "B3LYP-D4_atoms_Å": "Cu 0.000 0.000 0.000; N -2.284 2.412 0.718; C -0.982 2.806 0.460; N 0.020 1.942 0.226; N 1.108 2.689 -0.039; N 0.768 3.939 0.016; N -0.539 4.057 0.331; H -2.362 1.749 1.491; H -2.912 3.202 0.863; N -2.199 -2.597 -0.357; C -0.862 -2.821 -0.656; N 0.097 -1.896 -0.482; N 1.239 -2.453 -0.928; N 0.971 -3.644 -1.364; N -0.341 -3.916 -1.207; H -2.790 -3.386 -0.618; H -2.355 -2.359 0.625; O -1.831 0.145 -0.986; O 2.041 -0.023 0.293; O -0.788 -0.397 2.103; H -2.372 0.849 -0.565; H -2.315 -0.707 -0.884; H 2.416 0.821 -0.021; H 2.414 -0.739 -0.259; H -0.717 0.386 2.671; H -1.733 -0.620 2.112", "its_clusters_with_outer_waters": [{"hydrogen_bonds_given_to_the_outer_waters": 4, "hydrogen_bonds_taken_from_them": 6, "ωB97M-V_charge_on_them_e": -0.09, "B3LYP-D4_bonds_to_the_centre_Å": {"ring N (like atom 1) of CH₂N₅": [1.972, 1.98], "H₂O": [2.029, 2.101, 2.275]}, "ωB97M-V_chemical_potential_less_that_with_no_outer_waters_kJ_per_mol": -8.0}], "the_first_cluster's_B3LYP-D4_atoms_Å": "Cu 0.000 0.000 0.000; N -1.974 2.474 1.150; C -0.737 2.834 0.683; N 0.151 1.968 0.159; N 1.203 2.706 -0.233; N 0.958 3.947 0.026; N -0.250 4.077 0.607; H -1.975 1.601 1.686; H -2.481 3.227 1.609; N -2.397 -2.407 -0.176; C -1.155 -2.693 -0.708; N -0.093 -1.874 -0.609; N 0.899 -2.453 -1.307; N 0.449 -3.557 -1.808; N -0.836 -3.748 -1.457; H -3.083 -3.136 -0.365; H -2.368 -2.199 0.825; O -1.873 0.292 -0.908; O 1.903 -0.213 0.672; O -0.958 -0.120 2.060; H -2.355 1.018 -0.467; H -2.408 -0.521 -0.755; H 2.584 0.140 0.042; H 2.147 -1.147 0.932; H -0.240 0.248 2.627; H -1.093 -1.041 2.384; O -1.194 -2.643 3.057; H -1.940 -2.853 3.638; H -0.983 -3.482 2.564; O -2.341 -6.024 -1.805; H -3.055 -5.835 -2.433; H -1.793 -5.190 -1.771; O 2.446 -2.620 1.652; H 1.871 -3.294 1.258; H 2.061 -2.440 2.549; O -0.578 -4.938 1.792; H -1.425 -5.300 1.422; H -0.007 -4.796 1.022; O 2.634 6.054 0.863; H 2.120 5.343 0.407; H 2.528 6.839 0.304; O 1.319 -1.903 4.042; H 0.394 -2.153 3.818; H 1.347 -0.930 3.921; O 1.709 3.398 4.060; H 1.316 4.194 3.622; H 2.655 3.597 4.133; O 0.619 5.628 2.837; H 0.084 5.184 2.141; H 1.381 5.967 2.319; O 3.385 1.181 -1.084; H 4.227 1.526 -0.751; H 2.713 1.878 -0.870; O 1.340 0.807 3.240; H 1.472 1.755 3.484; H 1.745 0.677 2.358; O -2.951 -5.925 0.853; H -3.639 -5.254 0.978; H -2.829 -5.985 -0.129; O 1.855 -5.351 -3.444; H 1.385 -4.696 -2.868; H 2.658 -4.893 -3.732"}, {"species": "[Cu(CH₂N₅)₂(OH)(H₂O)₂]⁻", "spin": "doublet", "spins_tried": ["doublet"], "ωB97M-V_⟨S²⟩": 0.753, "coordination_number": 5, "shape": "square pyramidal", "opposite_each_other": ["H₂O and OH", "ring N (like atom 1) of CH₂N₅ and ring N (like atom 1) of CH₂N₅"], "bonds_to_the_centre": [{"donor": "ring N (like atom 1) of CH₂N₅", "B3LYP-D4_lengths_Å": [1.988, 1.993], "ωB97M-V_bond_orders": [0.25, 0.25]}, {"donor": "OH", "B3LYP-D4_lengths_Å": [1.932], "ωB97M-V_bond_orders": [0.31]}, {"donor": "H₂O", "B3LYP-D4_lengths_Å": [2.12, 2.53], "ωB97M-V_bond_orders": [0.13, 0.04]}], "ωB97M-V_charges_e": {"Cu": 1.34, "CH₂N₅, on average": -0.8, "H₂O, on average": -0.0, "OH": -0.73}, "ωB97M-V_spin_on_the_centre": 0.7, "most_positive_proton": {"on": "O", "ωB97M-V_charge_e": 0.425, "B3LYP-D4_bond_length_Å": 0.971}, "ωB97M-V_levels_eV": {"highest filled": -8.576, "lowest empty": 0.013}, "ωB97M-V_dipole_D": 3.28, "ωB97M-V_SMD_solvation_energy_kJ_per_mol": -279.7, "B3LYP-D4_zero_point_energy_kJ_per_mol": 442.2, "symmetry_number": 1, "searched": {"relaxations by the learned potential": 616, "constitutions ranked by DFT": 64, "forms that DFT began to relax": 18}, "other_forms": [{"form": "[Cu(CH₂N₅)₂(OH)(H₂O)]⁻", "spin": "doublet", "shape": "square planar", "donors": {"ring N (like atom 1) of CH₂N₅": 1, "ring N (like atom 2) of CH₂N₅": 1, "H₂O": 1, "OH": 1}, "free_energy_above_it_with_no_outer_waters_kJ_per_mol": {"ωB97M-V": -4.8, "PBE0-D3(BJ)": -5.0, "r²SCAN-D4": -4.5, "LC-ωPBE-D3(BJ)": -7.0}}, {"form": "[Cu(CH₂N₅)₂(OH)(H₂O)]⁻", "spin": "doublet", "shape": "square planar", "donors": {"ring N (like atom 1) of CH₂N₅": 2, "OH": 1, "H₂O": 1}, "free_energy_above_it_with_no_outer_waters_kJ_per_mol": {"ωB97M-V": -1.8, "PBE0-D3(BJ)": -1.8, "r²SCAN-D4": 1.6, "LC-ωPBE-D3(BJ)": -4.0}}], "B3LYP-D4_harmonic_wavenumbers_cm⁻¹": "26 27 41 51 74 77 95 114 145 167 182 195 206 214 239 255 282 287 296 301 315 335 357 382 398 442 454 460 548 560 636 699 704 738 760 762 773 776 784 836 1051 1051 1098 1121 1128 1133 1162 1166 1198 1199 1332 1343 1480 1486 1540 1552 1563 1587 1620 1624 3372 3416 3467 3542 3629 3646 3796 3816 3818", "B3LYP-D4_atoms_Å": "Cu 0.000 0.000 0.000; N 2.159 2.604 -0.912; C 0.925 2.908 -0.415; N 0.004 1.992 -0.060; N -1.090 2.698 0.307; N -0.837 3.960 0.187; N 0.419 4.142 -0.266; H 2.868 3.324 -0.810; H 2.450 1.638 -0.724; N 0.960 -2.692 2.033; C 0.216 -2.926 0.907; N -0.227 -1.974 0.071; N -0.963 -2.616 -0.862; N -0.963 -3.883 -0.594; N -0.235 -4.125 0.512; H 1.462 -3.502 2.389; H 1.527 -1.847 2.011; O -1.010 -0.249 -2.306; O 1.922 -0.092 -0.171; O -1.958 0.214 0.785; H -1.218 -1.181 -2.065; H -1.866 0.206 -2.312; H 2.175 -1.012 -0.334; H -2.634 -0.220 0.242; H -2.107 1.187 0.701", "forms_compared_with_outer_waters": {"about": "Each is from its own search, and as DFT left it. Their free energies are by ωB97M-V and the learned potential's vibrations, and are unsure by about 10 kJ/mol. ", "forms": [{"form": "[Cu(CH₂N₅)₂(OH)(H₂O)₂]⁻", "spin": "doublet", "shape": "square pyramidal", "donors": {"ring N (like atom 1) of CH₂N₅": 2, "H₂O": 2, "OH": 1}, "free_energy_kJ_per_mol": 0}, {"form": "[Cu(CH₂N₅)₂(OH)(H₂O)₂]⁻", "spin": "doublet", "shape": "square pyramidal", "donors": {"ring N (like atom 1) of CH₂N₅": 1, "ring N (like atom 2) of CH₂N₅": 1, "H₂O": 2, "OH": 1}, "free_energy_kJ_per_mol": 5}]}, "its_clusters_with_outer_waters": [{"hydrogen_bonds_given_to_the_outer_waters": 3, "hydrogen_bonds_taken_from_them": 10, "ωB97M-V_charge_on_them_e": -0.51, "B3LYP-D4_bonds_to_the_centre_Å": {"ring N (like atom 1) of CH₂N₅": [1.999, 2.003], "OH": [1.947], "H₂O": [2.101, 2.339]}, "ωB97M-V_chemical_potential_less_that_with_no_outer_waters_kJ_per_mol": -17.0}], "the_first_cluster's_B3LYP-D4_atoms_Å": "Cu 0.000 0.000 0.000; N 1.951 2.690 -0.937; C 0.742 2.950 -0.343; N -0.132 1.999 0.022; N -1.219 2.645 0.480; N -1.008 3.919 0.392; N 0.209 4.157 -0.122; H 2.627 3.448 -0.858; H 2.312 1.767 -0.649; N 1.259 -2.139 2.367; C 0.519 -2.680 1.343; N -0.032 -1.969 0.346; N -0.732 -2.849 -0.389; N -0.611 -4.021 0.140; N 0.168 -3.967 1.232; H 1.835 -2.816 2.864; H 1.782 -1.304 2.096; O -0.129 -0.273 -2.319; O 1.935 0.120 0.181; O -2.090 0.000 0.208; H -1.052 -0.427 -2.578; H 0.170 0.531 -2.806; H 2.352 -0.718 -0.062; H -2.503 -0.448 -0.578; H -2.385 0.931 0.221; O -0.761 -0.847 4.040; H -0.046 -1.320 3.560; H -1.584 -1.061 3.529; O -0.922 8.111 0.737; H -0.175 7.660 0.282; H -1.582 7.396 0.878; O -2.732 -1.584 -1.858; H -3.576 -2.060 -1.857; H -2.072 -2.207 -1.459; O -3.515 -3.953 2.344; H -2.745 -4.512 2.594; H -3.764 -4.220 1.429; O -2.992 -1.284 2.558; H -2.707 -0.913 1.697; H -3.153 -2.250 2.412; O 1.174 6.717 -0.520; H 1.165 6.870 -1.476; H 0.844 5.782 -0.407; O 2.318 1.433 2.518; H 2.218 0.922 1.673; H 1.395 1.589 2.815; O -0.359 1.778 3.388; H -0.540 0.831 3.622; H -0.900 1.954 2.601; O -1.244 -5.383 3.177; H -0.606 -4.985 2.533; H -1.249 -6.330 2.974; O 0.991 1.942 -3.531; H 1.412 2.301 -2.712; H 0.370 2.630 -3.812; O -2.718 5.981 1.144; H -2.146 5.217 0.866; H -3.444 5.996 0.502; O -4.265 -4.602 -0.256; H -3.548 -5.212 -0.561; H -5.075 -5.134 -0.276; O -2.068 -6.088 -0.968; H -1.978 -6.884 -0.423; H -1.468 -5.414 -0.546"}], "run_times": ["a search by a learned potential (OrbMol-v2, with a cheap continuum), with single points and forces by B3LYP-D4 in C-PCM water in PySCF, 3 runs (28 to 29 atoms): 1,416 to 1,721 s each on 16 vCPUs (AMD EPYC, Intel Xeon).", "relaxation of the likeliest forms by B3LYP-D4 in C-PCM water, in PySCF, 4 runs (25 to 29 atoms): 1,311 to 2,971 s each on 16 vCPUs (AMD EPYC).", "a search by a learned potential (OrbMol-v2, with a cheap continuum), with single points by B3LYP-D4 in C-PCM water in PySCF (3 atoms): 18 s on 8 vCPUs (AMD EPYC).", "relaxation of the likeliest forms by B3LYP-D4 in C-PCM water, in PySCF (3 atoms): 17 s on 4 vCPUs (AMD EPYC).", "vibrations by B3LYP-D4 in C-PCM water, in PySCF (3 atoms): 5 s on 4 vCPUs (AMD EPYC).", "def2-TZVPD single points in PySCF, in four functionals in SMD water, and in ωB97M-V also in C-PCM and a vacuum (3 atoms): 11 s on 4 vCPUs (AMD EPYC).", "def2-TZVPD single points in PySCF, in four functionals in SMD water, and in ωB97M-V also in C-PCM and a vacuum, 16 runs (22 to 29 atoms): 917 to 1,533 s each on 8 vCPUs (AMD EPYC, Intel Xeon).", "vibrations by B3LYP-D4 in C-PCM water, in PySCF, 3 runs (25 to 29 atoms): 850 to 1,623 s each on 32 vCPUs (AMD EPYC).", "vibrations by B3LYP-D4 in C-PCM water, in PySCF, 3 runs (22 to 23 atoms): 871 to 1,387 s each on 16 vCPUs (AMD EPYC).", "a search of outer waters by a learned potential (OrbMol-v2, with a cheap continuum), 5 runs (58 to 65 atoms): 924 to 2,167 s each on 32 vCPUs (AMD EPYC, Intel Xeon).", "relaxation with outer waters by B3LYP-D4 in C-PCM water, in PySCF, 8 runs (58 to 65 atoms): 1,404 to 3,270 s each on 32 vCPUs (AMD EPYC, Intel Xeon).", "def2-TZVPD single points in PySCF, in three functionals in SMD water, 4 runs (58 to 64 atoms): 1,412 to 3,139 s each on 32 vCPUs (AMD EPYC, Intel Xeon).", "def2-TZVPD single points in PySCF, in three functionals in SMD water (65 atoms): 2,086 s on 60 vCPUs (AMD EPYC).", "vibrations with outer waters by B3LYP-D4 in C-PCM water, in PySCF, 13 runs (62 to 64 atoms): 2,513 to 6,666 s each on 32 vCPUs (AMD EPYC, Intel Xeon).", "a search by a learned potential (OrbMol-v2, with a cheap continuum and a closed-shell stand-in for the centre), with single points and forces by B3LYP-D4 in C-PCM water in PySCF (28 atoms): 1,848 s on 16 vCPUs (Intel Xeon).", "a search for forms with more bound waters by a learned potential (OrbMol-v2, with a cheap continuum), with single points by B3LYP-D4 in C-PCM water in PySCF (28 atoms): 135 s on 16 vCPUs (AMD EPYC).", "a search of outer waters by a learned potential (OrbMol-v2, with a cheap continuum), with a closed-shell stand-in for the centre, 3 runs (58 to 64 atoms): 1,556 to 2,020 s each on 32 vCPUs (AMD EPYC)."]}